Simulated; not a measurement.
{"formula": "TiNi12", "space_group": "I4/mmm", "property": "relaxed structure and formation energy", "method": {"name": "r²SCAN", "program": "dft", "known_error": "On magnetic metals in our tests, it missed measured formation enthalpies by 0.08 eV per atom and volumes by 2% on average. Its competing phases and elements may have used any of our builds. Put on one zero, their energies agreed within 0.13 meV per atom in nine of ten, but about one magnetic run in fifty ended in another state."}, "notes": ["A learned potential took the relaxation's first steps, and DFT finished it. No distortion of lower symmetry was looked for, except any that an order of spins or orbitals brings, so the crystal may be unstable against one.", "The hull is built from a list of measured and predicted phases of these elements, in the same method. Most of those were relaxed by a learned potential and then loosely by DFT, which in a few left the potential's cell as it was.", "In our tests the cohesive energies of 22 transition metals missed by 0.4 eV per atom on average, and a compound carries its elements' errors in proportion.", "The states at the Fermi level are averaged over about 0.1 eV.", "A label such as Ni1 counts that element's sites, in the structure's order.", "The formation energy is relative to ω-Ti (lower in r²SCAN than its usual form) and ferromagnetic fcc Ni.", "Our list of phases has no other structure of this formula, so none was compared.", "r²SCAN can give a metal moments that are too large, or that the real one lacks, and can choose the wrong order."], "structure": {"cell": {"a": 7.969, "c": 4.593}, "sites": [["Ti", "2a", 0, 0, 0], ["Ni", "8f", 0.25, 0.25, 0.25], ["Ni", "8i", 0.3504, 0, 0], ["Ni", "8j", 0.2869, 0.5, 0]], "relaxed_in": "r²SCAN", "before_relaxation": {"source": "a guess, made by putting other elements into a known structure and scaling its cell", "space_group": "I4/mmm", "cell": {"a": 7.937, "c": 4.572}, "sites": [["Ti", "2a", 0, 0, 0], ["Ni", "8f", 0.25, 0.25, 0.25], ["Ni", "8i", 0.3514, 0, 0], ["Ni", "8j", 0.2835, 0.5, 0]]}}, "values": {"formation_energy_eV_per_atom": 0.019, "energy_above_hull_meV_per_atom": 163, "cohesive_energy_eV_per_atom": 4.64, "band_gap_eV": 0.0, "states_at_fermi_level_per_eV_per_atom": 1.26, "unenhanced_sommerfeld_coefficient_mJ_per_K2_per_mol_of_atoms": 2.96, "density_g_per_cm3": 8.57, "volume_Å3_per_atom": 11.22, "magnetic_order": "ferrimagnetic", "kind_of_order_is_decided_in_this_method": true, "net_moment_μB_per_formula_unit": 6.1, "dimensions_of_bonding": 3, "is_polar": false, "nearest_neighbours_Å": {"Ni–Ni": 2.3, "Ti–Ni": 2.79}, "neighbours": {"Ti": "20 Ni (4 at 2.79, 8 at 2.86 and 8 at 3.04 Å)", "Ni1": "10 Ni (2 at 2.30, 4 at 2.32 and 4 at 2.43 Å) and 2 Ti at 3.04 Å [icosahedron]", "Ni2": "13 Ni at 2.38 to 2.85 Å and 1 Ti at 2.79 Å", "Ni3": "10 Ni at 2.32 to 2.58 Å and 2 Ti at 2.86 Å [distorted icosahedron]"}, "lowest_mixture_of_other_formulas": [{"formula": "Ni", "share_of_atoms": 0.692}, {"formula": "TiNi3", "space_group": "P6_3/mmc", "share_of_atoms": 0.308, "formation_energy_eV_per_atom": -0.465, "structure_is_from": "the Materials Project"}], "energy_above_that_mixture_meV_per_atom": 163}, "run_times": {"relaxation_and_ground_state": ["The learned potential PET-OMat, first guess at the structure, which DFT may not use (13 atoms): 11 s on 4 vCPUs (AMD EPYC).", "r²SCAN single point (13 atoms, 81 k-points, spin-polarised): 83 s on 4 vCPUs (Intel Xeon).", "r²SCAN relaxation (13 atoms, 256 k-points, spin-polarised, 5 steps): 10 s on 16 vCPUs (AMD EPYC).", "r²SCAN single point, 32 runs (13 atoms, 256 k-points, light settings): from 22 s to 2.5 min (spin-polarised) on 4 vCPUs (Intel Xeon), summing to 40 min.", "r²SCAN single point, 30 runs (spin-polarised): from 10 s (13 atoms, 256 k-points, light settings) to 1.7 min (13 atoms, 768 k-points) on 16 vCPUs, summing to 19 min.", "r²SCAN single point with band energies (13 atoms, 768 k-points, bands at 150 k-points, spin-polarised): 64 s on 16 vCPUs (Intel Xeon).", "Together these used 8.1 vCPU-hours."]}}